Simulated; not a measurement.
{"formula": "Nb7Mo5", "space_group": "Cmmm", "property": "plasma frequency and Fermi velocity", "method": {"name": "r²SCAN", "program": "The DFT code and BoltzTraP2 26.3.1", "known_error": "In our tests on 28 metals, its plasma frequencies missed the measured ones by 13% in the median and were mostly too high, most of all in the magnets Fe and FeSn, at 1.7 and 2.6 times the measured."}, "notes": ["BoltzTraP2 interpolated the bands from 1166 irreducible k-points. The sums over the Fermi surface are at 300 K, without spin–orbit coupling. The plasma frequency is Drude's, unscreened. All electrons are taken to have one mean free path λ, which isn't calculated. Correlations that make electrons heavier are left out."], "structure": {"cell": {"a": 6.481, "b": 19.431, "c": 3.22}, "sites": [["Nb", "2a", 0, 0, 0], ["Nb", "4i", 0, 0.1703, 0], ["Nb", "8q", 0.2425, 0.4161, 0.5], ["Mo", "2b", 0.5, 0, 0], ["Mo", "4f", 0.25, 0.25, 0.5], ["Mo", "4i", 0, 0.3312, 0]], "relaxed_in": "r²SCAN", "starting_structure": "a calculated one from the Alexandria database"}, "values": {"plasma_frequency_eV": 7.23, "rms_fermi_velocity_1e5_m_per_s": 7.04, "resistivity_times_mean_free_path_1e-16_ohm_m2": 7.06, "lowest_plasma_frequency_eV": 6.31, "highest_plasma_frequency_eV": 7.78, "resistivity_times_mean_free_path_along_best_axis_1e-16_ohm_m2": 6.1, "resistivity_times_mean_free_path_along_worst_axis_1e-16_ohm_m2": 9.15}, "ground_state": {"method": "r²SCAN", "program": "dft", "energy_above_hull_meV_per_atom": 39, "magnetic_order": "none"}, "notes_on_the_results": {"notes": ["The plasma frequency is 7.78 eV along c, 7.51 along a and 6.31 along b, with a root mean square of 7.23. On their own k-mesh, these sums have 0.68 states per eV and atom at the Fermi level.", "The resistivity times λ is 6.10 × 10⁻¹⁶ Ω m² along c, 6.59 along a and 9.15 along b, with a harmonic mean of 7.06."]}, "run_times": {"this_property": ["r²SCAN single point with band energies, 8 runs (12 atoms, 216 k-points): from 10 s (bands at 79 k-points) to 25 s (bands at 320 k-points) on 16 vCPUs (AMD EPYC), summing to 2.4 min.", "BoltzTraP2, band interpolation and Boltzmann transport, 4 runs (12 atoms, 13 bands): from 9 s (190 irreducible k-points) to 16 s (1,166 irreducible k-points) on 4 vCPUs (AMD EPYC), summing to 44 s.", "Together these used 41 vCPU-minutes."]}}